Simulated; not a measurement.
{"formula": "CaScAgAu", "space_group": "P4mm", "property": "plasma frequency and Fermi velocity", "method": {"name": "r²SCAN", "program": "The DFT code and BoltzTraP2 26.3.1", "known_error": "In our tests on 28 metals, its plasma frequencies missed the measured ones by 13% in the median and were mostly too high, most of all in the magnets Fe and FeSn, at 1.7 and 2.6 times the measured."}, "notes": ["BoltzTraP2 interpolated the bands from 224 irreducible k-points. The sums over the Fermi surface are at 300 K, without spin–orbit coupling. The plasma frequency is Drude's, unscreened. All electrons are taken to have one mean free path λ, which isn't calculated. Correlations that make electrons heavier are left out."], "structure": {"cell": {"a": 3.487, "c": 7.198}, "sites": [["Ca", "1a", 0, 0, 0], ["Sc", "1a", 0, 0, 0.4843], ["Ag", "1b", 0.5, 0.5, 0.7086], ["Au", "1b", 0.5, 0.5, 0.2847]], "relaxed_in": "r²SCAN", "starting_structure": "a calculated one from the Alexandria database"}, "values": {"plasma_frequency_eV": 4.86, "rms_fermi_velocity_1e5_m_per_s": 5.26, "resistivity_times_mean_free_path_1e-16_ohm_m2": 11.8, "lowest_plasma_frequency_eV": 4.25, "highest_plasma_frequency_eV": 5.14, "resistivity_times_mean_free_path_along_best_axis_1e-16_ohm_m2": 11.1, "resistivity_times_mean_free_path_along_worst_axis_1e-16_ohm_m2": 13.3}, "ground_state": {"method": "r²SCAN", "program": "dft", "energy_above_hull_meV_per_atom": 27, "magnetic_order": "none"}, "notes_on_the_results": {"notes": ["The plasma frequency is 5.14 eV in the ab plane and 4.25 along c, with a root mean square of 4.86. On their own k-mesh, these sums have 0.71 states per eV and atom at the Fermi level.", "The resistivity times λ is 11.1 × 10⁻¹⁶ Ω m² in the ab plane and 13.3 along c, with a harmonic mean of 11.8."]}, "run_times": {"this_property": ["r²SCAN single point with band energies, 3 runs (4 atoms, 486 k-points): from 12 s (bands at 93 k-points) to 30 s (bands at 320 k-points) on 4 vCPUs (AMD EPYC), summing to 61 s.", "BoltzTraP2, band interpolation and Boltzmann transport, 2 runs (4 atoms, 4 bands): 7 s (93 irreducible k-points) and 9 s (224 irreducible k-points) on 4 vCPUs (AMD EPYC).", "Together these used 5.1 vCPU-minutes."]}}